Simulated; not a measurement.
{"formula": "CuCdSnO4", "space_group": "Imma", "property": "Bader charges", "method": {"name": "r²SCAN+U (U = 3 eV on Cu), with Bader's analysis of the density", "program": "our DFT code", "known_error": "In our tests on over 100 crystals, our DFT code's and VASP's mean charges of an element differed by 0.01 e in the median, and by about 0.3 e at most, in perchlorates, where our DFT code's match a calculation with all the electrons."}, "notes": ["Sites are numbered by element in the order of the structure's list, and are given only where an element's atoms differ by 0.05 e or more.", "A Bader charge is not an oxidation state: in a salt it's usually smaller, and in an alloy it also counts how the atoms share the space.", "Our own script averages the atoms' charges, and gives any maximum of the density on a bond between two like atoms of a non-metal or metalloid to those atoms.", "The values leave out spin–orbit coupling.", "The remaining notes are on the crystal's structure and ground state.", "In our tests on ten oxides and oxychlorides of divalent Cu, the gap in r²SCAN with a U missed measured ones by 0.4 eV on average, and was from 1.0 too narrow to 0.4 too wide.", "r²SCAN+U can choose the wrong magnetic order, or give one to a crystal that really has none."], "structure": {"cell": {"a": 5.939, "b": 6.261, "c": 9.612}, "sites": [["Cu", "4c", 0.25, 0.25, 0.25], ["Cd", "4e", 0, 0.25, 0.6576], ["Sn", "4a", 0, 0, 0], ["O", "8h", 0, 0.0406, 0.216], ["O", "8i", 0.227, 0.25, 0.9917]], "relaxed_in": "r²SCAN+U (U = 3 eV on Cu)", "starting_structure": "a calculated one from the Alexandria database"}, "values": {"mean_charges_e": {"Cu": 1.21, "Cd": 1.28, "Sn": 2.53, "O": -1.26}, "charges_of_unlike_sites_e": {"O1": -1.22, "O2": -1.29}, "mean_basin_volumes_Å3": {"Cu": 10.0, "Cd": 16.7, "Sn": 10.0, "O": 13.2}}, "ground_state": {"method": "r²SCAN+U", "program": "our DFT code", "energy_above_hull_meV_per_atom": 21, "magnetic_order": "antiferromagnetic"}, "run_times": {"this_property": ["Our DFT code, r²SCAN+U single point with Bader charges (28 atoms, 128 k-points, spin-polarised): 2.2 min on 16 vCPUs (Intel Xeon)."]}}